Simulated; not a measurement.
{"formula": "WOI3", "space_group": "P4_2/mnm", "property": "electronic permittivity and Born charges", "method": {"name": "HSE06 perturbation theory, with the ions held, on the structure from r²SCAN+U+rVV10 (U = 3 eV on W), in its magnetic order", "program": "dft", "known_error": "In our tests of HSE06 on 15 magnetic insulators, beside four in which it gave no value or didn't finish, the electronic permittivity was typically 6% from the measured one, and no crystal's mean error was much over 10%, except in two compounds of Eu, whose values were 20 and 51% too high, but no tested crystal was made of layers or chains or had a moment on a 4d or 5d metal."}, "notes": ["The indices and the reflectance, at normal incidence, hold well below the gap and above the vibrations, and the polarisability is by Clausius and Mossotti's relation. A single permittivity is a mean over directions, and the single index and the reflectance follow from the mean electronic permittivity. The principal indices are listed lowest first, and the birefringence is their spread.", "Tensors have x along a and y in the plane of a and b, and a Born tensor is that of the atom at its site's listed position, with a row for each direction of the field. An element's sites are numbered in the structure's order.", "The structure's stability wasn't tested in HSE06.", "The values leave out spin–orbit coupling.", "The remaining notes are on the crystal's structure and ground state.", "The magnetic orders were compared without spin–orbit coupling, which is strong on W, and can change which is lowest.", "r²SCAN+U+rVV10 can choose the wrong magnetic order, or give one to a crystal that really has none.", "A U can give moments to a compound with one d electron that really has none, as it does the metal SrVO₃, and VO₂, whose ions really pair."], "caution": "Some of these results are doubtful; see the notes after them.", "values": {"electronic_permittivity": 7.59, "refractive_index": 2.75, "principal_refractive_indices": [2.569, 2.569, 3.094], "birefringence": 0.526, "reflectance_below_the_gap": 0.218, "electronic_polarisability_Å3_per_formula_unit": 25.0, "electronic_permittivity_tensor": [[6.6, 0, 0], [0, 6.6, 0], [0, 0, 9.57]], "born_charges_e": [{"site": "W", "mean": 6.46, "tensor": [[3.95, 0.75, 0], [0.75, 3.95, 0], [0, 0, 11.47]]}, {"site": "O", "mean": -4.16, "tensor": [[-0.87, 0.23, 0], [0.23, -0.87, 0], [0, 0, -10.74]]}, {"site": "I1", "mean": -0.85, "tensor": [[-1.16, -0.6, 0], [-0.6, -1.16, 0], [0, 0, -0.24]]}, {"site": "I2", "mean": -0.72, "tensor": [[-0.24, -0.02, 0], [0.06, -1.68, 0], [0, 0, -0.24]]}]}, "structure": {"cell": {"a": 12.693, "c": 3.784}, "sites": [["W", "4f", 0.116, 0.116, 0], ["O", "4g", 0.3888, 0.6112, 0], ["I", "4g", 0.1075, 0.8925, 0], ["I", "8i", 0.1089, 0.3273, 0]], "relaxed_in": "r²SCAN+U+rVV10 (U = 3 eV on W)", "starting_structure": "a calculated one from the Materials Project"}, "ground_state": {"method": "r²SCAN+U+rVV10", "program": "dft", "energy_above_hull_meV_per_atom": 17, "magnetic_order": "antiferromagnetic"}, "notes_on_the_results": {"notes": ["Where the gap without exact exchange is narrow or closed, as it is here, HSE06's electronic permittivity can be far off.", "The remaining notes are on the crystal's structure and ground state.", "Learned potentials relaxed some other structures of this formula and put them higher, and DFT didn't calculate them, so one may still be lower.", "A U works against bonds between atoms of Mo or W, and favours moments in their place. In this crystal, atoms of Mo or W have moments, and their polyhedra share edges or faces. Not all such neighbours really bond. But if these do, their moments, their couplings and the gap may be false, and a form with shorter bonds may be more stable. An oxide may also seem much more stable than it is: of 36 with such moments, the U lowered the energy above the hull in 28, and by over 100 meV per atom in 11.", "The gap in r²SCAN+U+rVV10 may be too narrow, but a U on Mo or W can also open a gap in a crystal that is really a metal."]}, "run_times": {"this_property": ["HSE06 single point (20 atoms, 12 k-points, spin-polarised): 14 min on 16 vCPUs (Intel Xeon).", "HSE06 DFPT permittivity and Born charges with their ground state (20 atoms, 12 k-points, further k-points of its own for the field's response, spin-polarised): 34 min on 32 vCPUs (AMD EPYC).", "Together these used 22 vCPU-hours."]}}